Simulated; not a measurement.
{"formula": "Cu15InAl4", "space_group": "P4/mmm", "property": "optical response and colour of a metal", "method": {"name": "r²SCAN", "program": "dft", "known_error": "In our tests on 21 metals, its reflectance near 633 nm missed the measured one by 4 percentage points in the median, but by 19 to 28 in copper, TiN and AuAl₂, and in an earlier test by 38 in VN."}, "notes": ["The spectrum is that of independent particles, without local fields or spin–orbit coupling. The free electrons' damping isn't calculated, but taken as 0.1 eV. The transitions between bands are smeared by 0.1 eV, and their lifetimes, which would smooth peaks and dips, are left out.", "A reflectance is a flat surface's at normal incidence, and the colour is that of its mirror reflection in daylight. They and ε are means over polarisations. The film is free-standing and has that mean ε, and the sunlight is AM1.5G. The sphere is far smaller than the wavelength, and a value for a range is a mean over photon energy. The dip is the lowest clear local minimum from 390 to 750 nm, and its place is only rough.", "r²SCAN puts the filled d bands of Cu too high, so any transitions from them begin too low, in a true metal by some tenths of an eV.", "The lowest plasmon is taken as the first energy at which ε₁ rises through zero with an ε₂ under 2, or under 5 if that zero is sharp. The strongest peak of energy loss can lie far higher. Over 8 eV ε₁ often grazes zero, so the plasmon can be many eV wide, and another zero could have counted. Its energy hasn't been tested against measurement."], "structure": {"cell": {"a": 3.697, "c": 18.19}, "sites": [["Cu", "1a", 0, 0, 0], ["Cu", "2e", 0, 0.5, 0.5], ["Cu", "2g", 0, 0, 0.2072], ["Cu", "2g", 0, 0, 0.4022], ["Cu", "4i", 0, 0.5, 0.1094], ["Cu", "4i", 0, 0.5, 0.3049], ["In", "1c", 0.5, 0.5, 0], ["Al", "2h", 0.5, 0.5, 0.2068], ["Al", "2h", 0.5, 0.5, 0.4026]], "relaxed_in": "r²SCAN", "starting_structure": "a calculated one from the Alexandria database"}, "values": {"unscreened_plasma_energy_of_free_electrons_eV": 8.11, "least_unscreened_plasma_energy_over_polarisations_eV": 7.48, "polarisation_of_plasmon_and_onset": "across c", "lowest_plasmon_eV": 15.28, "interband_onset_eV": null, "reflectance_percent": {"450 nm": 52, "550 nm": 42, "633 nm": 83, "650 nm": 88}, "permittivity_at_633_nm": {"ε1": -8.1, "ε2": 2.5}, "dip_in_reflectance": {"wavelength_nm": 570, "reflectance_percent": 41}, "interband_ε2": {"0.5 eV": 40, "0.75 eV": 9.1, "1 eV": 3.7, "1.25 eV": 2.1, "1.5 eV": 1.4, "2 eV": 2.1, "3 eV": 12, "5 eV": 6.5}, "plasmonic_quality_−ε1/ε2_at_633_nm": 3.3, "colour_CIELAB": {"L*": 76, "a*": 19, "b*": -3, "C*": 19}, "sunlight_absorbed_by_an_opaque_piece_percent": 21, "daylight_through_a_10_nm_film_percent": 47, "width_of_hyperbolic_range_eV": 0.0, "absorption_of_a_small_sphere_in_water_um2_per_um3": {"400 to 700 nm": 24, "700 to 1350 nm": 0.79}, "mean_interband_ε2_from_800_to_2500_nm": 7.5}, "ground_state": {"method": "r²SCAN", "program": "dft", "energy_above_hull_meV_per_atom": 24, "magnetic_order": "none"}, "notes_on_the_results": {"notes": ["The free electrons' plasma energy is 8.11 eV (8.4 across c and 7.5 along c). The plasmon is given for light polarised across c, where the crystal conducts best. With the transitions between bands, the lowest plasmon lies at 15.28 eV, where that polarisation's ε₁ rises through zero and ε₂, with the free electrons' part, is 1.2.", "Up to 8 eV, the mean ε₂ of the transitions between bands has local peaks of 13 at 2.7 eV and 6.8 at 4.8 eV. For light polarised across c, the ε₂ of the transitions between bands is already over 1 at 0.3 eV, the lowest energy that is looked at, so no onset is given. A clear window, in which it stays under 1 just above the plasmon, is looked for only where the plasmon lies under 5 eV.", "At 633 nm, depending on the polarisation, it reflects 82% across c and 86% along c, a contrast of 4 points.", "Between 0.5 and 5 eV, a small sphere of it in water absorbs with its most prominent peak at 2.05 eV, where its cross-section for each volume is 55 μm² per μm³ and ε is −4.2 + 3.8i for the polarisation that absorbs most. By 5 eV that cross-section has risen further, to 74. The sphere's plasmon needs ε₁ near −3.5 and a small ε₂."]}, "run_times": {"this_property": ["r²SCAN single point with independent-particle optics (20 atoms, 288 k-points, 239 bands, k·p interpolation between the k-points): 5.6 min on 4 vCPUs (Intel Xeon)."]}}